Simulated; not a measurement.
{"film": "amorphous In–Ga–Zn oxide (In:Ga:Zn = 3:1:1)", "defect": "one added H", "method": "Plane-wave PAW DFT in VASP 6.6.1, with the potentials In_d, Ga_d_GW, Zn, O and H, at 450 eV, in a periodic amorphous cell of about 72 metal atoms, made self-consistent at the one k-point (¼, ¼, ¼). Each run begins with a rough one in PBEsol, which in a charged cell gives a BRMIX warning, as it starts from neutral atoms. Every run is a single point at a structure that r²SCAN relaxed in our DFT code, in a cell that a learned potential had quenched. A defect's structure is a minimum from a search about one site. It needn't be the lowest there, nor its charge the stable one. The cell has one defect for about 100 O, and a uniform background cancels any charge. Its O are matched to the perfect film's by the least movement, which also names any vacant site, and a distance from the defect is from the nearest of that site and its H. r²SCAN and LAK are meta-GGAs, and HSE06 is a screened hybrid. A quadrupole coupling, as NMR sees it, is C_Q = eQV_zz/h, where V_zz is the largest principal value in size of the electric field gradient at the nucleus, with the atoms at rest and no spin. η is that tensor's asymmetry, from 0 to 1, and near 1 the sign of C_Q means little. Q is 2.85783 for ²H, −25.58 for ¹⁷O, 772 for ¹¹⁵In, 107 for ⁷¹Ga and 122 for ⁶⁷Zn, in mb (Pyykkö, Mol. Phys. 116, 1328, 2018), the last good to 8%. The cores are frozen, so their polarisation is left out. The atoms described are any H, any hydroxyl's O, the nearest metal to any H on metal and, where electrons are trapped, the nearby metal or pair of metals whose spheres gain most s electrons in r²SCAN. Beside an H, those must also match the metals that hold the electrons in our DFT code. If that leaves no O or no metal, the most changed one is added, which is that within 4 Å whose 1s level the defect moves most, up or down. In, Ga and Zn count as bonded to O within 2.65, 2.35 and 2.5 Å, and to H within 2.45, 2.2 and 2.25, and H to O within 1.3.", "film's_making": "The film is modelled by 8 cubic, periodic and stoichiometric cells of 168 atoms, with no surface and no hydrogen of their own. A learned potential cooled each from a melt, at 10 K/ps from 1,900 to 700 K, at no pressure. r²SCAN relaxed the cells to zero pressure, though a cube keeps a shear stress of about 1 GPa, and aged them: it put a vacancy (neutral, and +2) or a proton at each O, or a hydride beside each metal atom, relaxed, undid that and relaxed again, and kept any form that was over 0.04 eV lower with no O–O or metal–metal bond. A wider search can still find lower ones. A sputtered or ALD film isn't made so, and its structure may differ.", "known_errors": "Against PySCF's r²SCAN with all electrons in 11 small molecules, the gradients at In, Ga and Zn were on average 10 to 12% too small with the usual potentials, and 2 to 4% with semicore ones, which free the next s and p shells. With either they were about 4% too small at O, and 3% too large at H. In four cells of amorphous InGaZnO₄, semicore potentials raised In's by 10%, Ga's by 9% and Zn's by 4%. No value here is corrected for that. In five defects' cells with the usual potentials, a cutoff of 600 eV or four k-points moved an element's in r²SCAN by under 1% on average. No larger cell was tried, and no second code has repeated a film.", "lab_check": "Against seven measured couplings of Zn, Ga and O in crystalline oxides and hydroxides, r²SCAN's median miss was 20%, which misses our bar of 15%, LAK's 20% and HSE06's 18%. r²SCAN's were 20 to 26% too small at three Ga, 43% at the one Zn, and up to 17% too large at three O. With semicore potentials, which we tried afterwards, its median miss was 18%. We found none at In or H, or in a film.", "series": "Quadrupole couplings: added H atoms in amorphous In–Ga–Zn oxide (In:Ga:Zn = 3:1:1)", "cell": {"name": "cell 8, site 108", "atoms_with_no_defect": "In42 Ga14 Zn14 O98", "side_Å": 12.97, "film's_density_g/cm³": 6.27}, "charge": "−1", "hydrogen_is": "a hydroxyl", "atoms_within_4_Å_of_the_defect_or_described_below,_by_their_numbers_in_this_cell,_xyz_in_Å": "H 168: 0.00 0.00 0.00; O 108: 0.11 -0.21 0.95; O 92: -0.81 0.06 -1.56; Zn 63: -1.01 -1.85 1.46; O 155: 0.50 2.66 -1.06; In 28: -2.77 -0.19 -0.85; In 38: -0.22 1.08 2.71; Ga 49: -0.73 1.89 -2.17; O 86: 1.81 -1.55 -1.79; O 122: 0.83 -2.81 0.98; In 16: 2.21 -1.34 1.69; O 150: 3.12 0.03 0.37; In 26: 0.23 -0.96 -3.01; O 78: -2.42 -2.12 0.06; O 72: 1.78 0.47 2.80; O 97: -1.68 -0.49 2.87; O 135: -1.21 2.65 1.79; In 22: 2.70 1.90 1.15; O 113: -2.61 1.84 -1.59; Zn 66: -0.52 3.65 0.34; In 25: 1.30 -3.35 -1.00; In 4: 3.60 -0.38 -1.58; O 127: 0.27 1.14 -3.78; O 74: -3.86 0.71 0.73; Zn 65: 1.84 4.15 1.99", "about_this_form": ["In r²SCAN this form's highest filled level lies over the conduction edge or within 0.3 eV of it, so in a larger cell the band may take its electrons.", "Its H is bonded as at charge +1, and metals nearby trap the two further electrons. Except in Ga-rich films with no In, such forms nearly always lie over their site's form at +1 in HSE06, even with the Fermi level at the conduction edge."], "nuclei": [{"nucleus": "²H of atom 168", "is": "a hydroxyl's H", "neighbours_(and_how_many_O_each_metal_has)": "nearest O at 0.979 and 1.76 Å; its O has Zn at 2.05 Å (5 O), In at 2.21 Å (5 O), In at 2.50 Å (7 O)", "C_Q_MHz": {"r²SCAN": 0.247, "LAK": 0.247, "HSE06": 0.249}, "η": {"r²SCAN": 0.02, "LAK": 0.02, "HSE06": 0.02}}, {"nucleus": "¹⁷O of atom 108", "is": "a hydroxyl's O", "neighbours_(and_how_many_O_each_metal_has)": "Zn at 2.05 Å (5 O), In at 2.21 Å (5 O), In at 2.50 Å (7 O); H at 0.979 Å", "from_the_defect_Å": 0.98, "in_the_perfect_film": "Zn at 1.91 Å (4 O), Zn at 2.09 Å (4 O), In at 2.09 Å (5 O), In at 2.20 Å (5 O)", "moved_from_there_Å": 3.25, "in_the_perfect_film_in_r²SCAN": {"C_Q_MHz": 2.74, "η": 0.68}, "C_Q_MHz": {"r²SCAN": -5.49, "LAK": -5.69, "HSE06": -5.6}, "η": {"r²SCAN": 0.4, "LAK": 0.35, "HSE06": 0.4}}, {"nucleus": "¹¹⁵In of atom 22", "is": "a metal with a share of the trapped electrons", "neighbours": "O at 2.07, 2.24, 2.25 and 2.36 Å; nearest metal Zn at 2.56 Å", "from_the_defect_Å": 3.49, "in_the_perfect_film": "O at 2.03, 2.09, 2.09, 2.21 and 2.35 Å; nearest metal Zn at 3.01 Å", "moved_from_there_Å": 0.19, "s_electrons_gained_in_r²SCAN": 0.15, "in_the_perfect_film_in_r²SCAN": {"C_Q_MHz": 291, "η": 0.74}, "C_Q_MHz": {"r²SCAN": -400, "LAK": -409, "HSE06": -423}, "η": {"r²SCAN": 0.47, "LAK": 0.45, "HSE06": 0.48}}, {"nucleus": "⁶⁷Zn of atom 65", "is": "a metal with a share of the trapped electrons", "neighbours": "O at 1.97, 2.00 and 2.04 Å; nearest metal In at 2.56 Å", "from_the_defect_Å": 4.96, "in_the_perfect_film": "O at 1.91, 1.93, 1.95 and 2.09 Å; nearest metal In at 2.81 Å", "moved_from_there_Å": 0.38, "s_electrons_gained_in_r²SCAN": 0.06, "in_the_perfect_film_in_r²SCAN": {"C_Q_MHz": 29.2, "η": 0.36}, "C_Q_MHz": {"r²SCAN": -10.5, "LAK": -10.5, "HSE06": -10.7}, "η": {"r²SCAN": 0.74, "LAK": 0.94, "HSE06": 0.95}}], "other_atoms_within_4_Å": {"columns": "the atom (and its neighbours), its distance from the defect in Å, C_Q in MHz in the perfect film in r²SCAN, the same here in r²SCAN, LAK and HSE06, and η here in r²SCAN", "rows": ["O 92 (In2Ga) 1.76 3.78 3.32 3.05 3.52 0.56", "Zn 63 (5 O, was 4 O) 2.56 13.2 -10.3 -10.4 -10.5 0.30", "O 155 (InGaZn) 2.90 -3.26 3.07 2.87 3.24 0.88", "In 28 (5 O) 2.90 237 235 233 246 0.62", "In 38 (5 O) 2.93 281 -145 -145 -155 0.67", "Ga 49 (5 O) 2.97 12.8 15.0 15.1 15.6 0.45", "O 86 (In3) 2.98 5.85 5.93 5.48 6.23 0.65", "O 122 (In2GaZn) 3.09 2.62 2.94 2.79 3.08 0.46", "In 16 (7 O, was 6 O) 3.09 -120 -214 -211 -225 0.52", "O 150 (In3) 3.14 5.24 5.14 4.72 5.41 0.17", "In 26 (5 O) 3.17 -244 -239 -238 -251 0.23", "O 78 (In3Zn) 3.21 1.69 1.56 1.42 1.70 0.37", "O 72 (In4) 3.35 2.64 2.14 2.04 2.52 0.86", "O 97 (In3Zn) 3.36 0.90 -1.94 -1.95 -1.97 0.11", "O 135 (In2Zn) 3.42 3.90 5.63 5.21 5.89 0.34", "O 113 (In2GaZn) 3.57 -2.41 -2.29 -2.23 -2.31 0.23", "Zn 66 (4 O) 3.70 29.7 26.2 26.7 26.6 0.69", "In 25 (5 O) 3.74 251 -218 -215 -231 0.99", "In 4 (5 O) 3.95 88 73 72 77 0.77", "O 127 (In2Ga2) 3.96 1.73 1.62 1.59 1.63 0.78", "O 74 (In3) 3.99 4.24 3.71 3.49 3.92 0.64"]}, "run_times": ["r²SCAN ground state, with core levels and field gradients, in VASP, 2 runs (168 to 169 atoms): 690 to 852 s each on 16 vCPUs (AMD EPYC).", "LAK ground state, with core levels and field gradients, in VASP (169 atoms): 693 s on 16 vCPUs (Intel Xeon).", "HSE06 ground state, with core levels and field gradients, in VASP (169 atoms): 4,120 s on 16 vCPUs (AMD EPYC)."]}